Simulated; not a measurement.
{"formula": "Cs2Li2SiS4", "space_group": "P-1", "property": "refractive index and optical absorption", "method": {"name": "r²SCAN+rVV10 by independent particles, moved to HSE06's gap, without excitons, local fields, phonons or spin–orbit coupling", "program": "dft", "known_error": "In our tests on 54 crystals with direct gaps over 1.2 eV, it missed the refractive index measured below the gap by 3% on average, while Abbe numbers were about a quarter too high, and absorption near the edge was often only half the measured."}, "notes": ["The remaining notes are on the crystal's structure and ground state.", "The gap in r²SCAN+rVV10 is typically 20 to 30% too narrow, by our tests."], "caution": "The crystal's structure or ground state is in some doubt; see the notes after the results.", "structure": {"cell": {"a": 6.771, "b": 6.811, "c": 10.488, "alpha": 86.65, "beta": 75.28, "gamma": 86.66}, "sites": [["Cs", "2i", 0.0143, 0.35, 0.2298], ["Cs", "2i", 0.2707, 0.2046, 0.5535], ["Li", "2i", 0.2195, 0.0673, 0.9156], ["Li", "2i", 0.4252, 0.6909, 0.9549], ["Si", "2i", 0.3612, 0.8181, 0.2282], ["S", "2i", 0.1347, 0.8481, 0.1139], ["S", "2i", 0.2367, 0.6996, 0.4179], ["S", "2i", 0.3888, 0.3674, 0.8796], ["S", "2i", 0.4932, 0.0935, 0.2352]], "relaxed_in": "r²SCAN+rVV10", "starting_structure": "a guess, made by putting other elements into another crystal's structure, and relaxing or resizing it with learned potentials"}, "values": {"refractive_index_at_long_wavelengths": 1.95, "electronic_permittivity": 3.79, "refractive_index_at_589_nm": 2.0, "refractive_index_at_589_nm_by_polarisation": {"at 9° from b": 1.98, "at 8° from a": 2.01, "nearly perpendicular to the ab plane": 2.01}, "birefringence_at_long_wavelengths": 0.023, "birefringence_at_589_nm": 0.028, "abbe_number": 25, "onset_of_direct_absorption_at_1_per_μm_eV": 4.67, "onset_above_band_gap_eV": 0.37, "onset_of_direct_absorption_at_10_per_μm_eV": 4.99, "direct_absorption_at_589_nm_per_μm": 0, "efficiency_of_an_ideal_solar_cell_0.5_μm_thick_by_direct_absorption_percent": 0.0}, "ground_state": {"method": "r²SCAN+rVV10", "program": "dft", "energy_above_hull_meV_per_atom": 16, "magnetic_order": "none"}, "notes_on_the_results": {"notes": ["Every transition is moved up by 0.62 eV, which makes the least direct gap 4.38 eV, as in HSE06. The band gap in HSE06 is 4.30 eV, and without phonons nothing is absorbed between the two.", "The transition across r²SCAN+rVV10's least direct gap, at Γ, is weak: its Kane energy 2|p|²/m is 0.27 eV, as a mean over polarisations. The first transition at that point whose mean Kane energy is 1 eV or more lies 0.61 eV higher.", "Some polarisation reaches 1 per μm at 4.55 eV, and at 4.79 eV all of them do, a spread of 0.24 eV. The first polarisation lies at 35° from c and the last at 36° from a, 64° apart.", "Up to 11 eV, the mean ε₂, smoothed by 0.1 eV, has a peak of 6.6 at 8.1 eV.", "The onsets share the error of HSE06's gap. In our tests on crystals other than halides to which it gave 4 to 6 eV, HSE06 missed 14 measured band gaps by 0.4 eV on average, nearly always too narrow, and 28 edges of absorption by as much, either way.", "The remaining notes are on the crystal's structure and ground state.", "The crystal lies 16 meV per atom above another structure of this formula, one from our own calculations in space group C2/c."]}, "run_times": {"this_property": ["HSE06 single point with band energies (18 atoms, 12 k-points, bands at 7 k-points): 10 s on 16 vCPUs (AMD EPYC).", "r²SCAN+rVV10 single point with independent-particle optics (18 atoms, 36 k-points, 137 bands, k·p interpolation between the k-points): 38 s on 16 vCPUs (Intel Xeon).", "r²SCAN+rVV10 single point with independent-particle optics (18 atoms, 36 k-points, 1 k-point for the optics, 42 empty bands): 17 s on 16 vCPUs (AMD EPYC).", "Together these used 17 vCPU-minutes."]}}